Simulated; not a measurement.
{"formula": "CsK2InBi2", "space_group": "Ibam", "property": "Bader charges", "method": {"name": "r²SCAN+rVV10, with Bader's analysis of the density", "program": "our DFT code", "known_error": "In our tests on over 100 crystals, our DFT code's and VASP's mean charges of an element differed by 0.01 e in the median, and by about 0.3 e at most, in perchlorates, where our DFT code's match a calculation with all the electrons."}, "notes": ["A Bader charge is not an oxidation state: in a salt it's usually smaller, and in an alloy it also counts how the atoms share the space.", "Our own script averages the atoms' charges, and gives any maximum of the density on a bond between two like atoms of a non-metal or metalloid to those atoms.", "The values leave out spin–orbit coupling.", "The remaining notes are on the crystal's structure and ground state.", "The ground state's two gaps alone don't show whether spin–orbit coupling has inverted the bands.", "Without spin–orbit coupling, the gap in r²SCAN+rVV10 of a compound of Pb, Bi or Po can be far wider than the real one, as it is in PbTe and Bi₂Te₃.", "With spin–orbit coupling a gap in r²SCAN+rVV10 is usually too narrow, unless the bands are inverted, so it needn't be nearer the real one than the gap without."], "values": {"mean_charges_e": {"Cs": 0.67, "K": 0.76, "In": 0.25, "Bi": -1.22}, "mean_basin_volumes_Å3": {"Cs": 45.2, "K": 26.9, "In": 27.8, "Bi": 66.3}}, "structure": {"cell": {"a": 9.586, "b": 14.471, "c": 7.719}, "sites": [["Cs", "4a", 0, 0, 0.25], ["K", "8j", 0.1703, 0.3247, 0], ["In", "4b", 0.5, 0, 0.25], ["Bi", "8j", 0.1818, 0.602, 0]], "relaxed_in": "r²SCAN+rVV10", "starting_structure": "a calculated one from the Alexandria database"}, "ground_state": {"method": "r²SCAN+rVV10", "program": "our DFT code", "energy_above_hull_meV_per_atom": 45, "magnetic_order": "none"}, "repeats": [{"of": "Bader's analysis", "report": ["The program critic2 divided VASP's r²SCAN+rVV10 density of our DFT code's structure among the atoms by Bader's method.", "Bader charges, in e, as each element's mean: Cs +0.66, K +0.75, In +0.25 and Bi −1.21."]}], "notes_on_the_results": {"notes": ["The basins leave out 3% of the cell, where the density is under 0.001 electrons per bohr³."]}, "run_times": {"this_property": ["Our DFT code, r²SCAN+rVV10 single point with Bader charges (12 atoms, 72 k-points): 53 s on 4 vCPUs (Intel Xeon)."]}}